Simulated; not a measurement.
{"material": "amorphous SiO₂/largely crystalline HfO₂ with an oxide layer of 50% Gd and 50% Zr", "family": "dipole layers between amorphous silica and largely crystalline hafnia", "design": {"dopant": "Gd", "codopant": "Zr", "share": 50}, "added_cations_1e14_per_cm2": {"Gd": 3.63, "Zr": 3.63}, "method": "Learned potentials made this structure. NEP89 quenched the two films, and PET-MAD relaxed them, and then, with every mass set to 25 u, melted the middle of the stack at 5000 K, held it at 3200 K for 4.5 ps, cooled it to 1400 K in 9 ps and then to 100 K, and relaxed it. r²SCAN in VASP at 420 eV (PAW, Γ point, dipole correction) then relaxed it for up to 12 steps, towards 0.12 eV/Å. Atoms tagged 0 stayed where the potentials put them, and those tagged 2 moved as one body. A threshold shift is the vacuum step of a blank, which is the same stack with a layer of HfO₂, less this stack's. The learned potential is poor for open 4f shells, so it melted Y in place of Gd, and only the DFT relaxation tells the two apart. There Gd is trivalent, with its 4f electrons held in the core, so their levels are left out of the gap. Our DFT code has no PAW file of Eu, Gd or Yb with 4f in the core, so VASP calculated these cells. The undoped ones are our DFT code's.", "check_against_measurements": "This method missed its check: for six elements, differences between mean shifts were 0.32 V off, where 0.25 was allowed and predicting no change gives 0.44. That supports a large change's direction, and not its size. The other quantities are unchecked. Measured with Gd alone, in other stacks: about −0.35 V from a cap of unknown dose, though +0.11 V without the gate's silicon overlayer (Caraveo-Frescas et al., Applied Physics Letters, 2012). No measured shift was compared for Zr.", "limits": "There is no silicon channel, gate metal or fixed charge, and the layer was put at the interface by hand. The potentials have no explicit long-range electrostatics. PET-MAD's energies favour large dipoles more than r²SCAN's do, so it probably exaggerates differences between layers. The slab's free faces can set its gap. The melt's height is fixed by an assumed volume for each oxide, which the added thickness mostly repeats.", "note": "This is one small glass. Its step scatters from glass to glass by 0.6 to 1.2 V, depending on the layer, so only the mean of many is a prediction. A state's shares are of its weight inside VASP's PAW spheres, and another division would give other shares.", "zero_of_the_shifts": "The blank only adds HfO₂ to HfO₂, which should shift nothing, yet its vacuum step lies 0.26 ± 0.05 V from that of the stack with no layer, for an unknown cause. So the zero of these shifts is unsure by about that much, and those from the blank were mostly more negative than the measured ones. This layer's mean shift is negative from the blank and positive from the stack with no layer, so the calculation doesn't show which way it moves a threshold.", "threshold_shift_of_all_cells_V": {"mean": -0.202, "standard_error": 0.063, "cells": 128, "mean_from_the_stack_with_no_layer": 0.063}, "r2SCAN": {"vacuum_step_hafnia_less_silica_eV": -2.044, "slab_gap_eV": 3.589, "highest_filled_state_shares": {"O": 0.85, "Si": 0.0, "Hf": 0.02, "Zr": 0.01, "Gd": 0.13}, "lowest_empty_state_shares": {"O": 0.16, "Si": 0.0, "Hf": 0.81, "Zr": 0.03, "Gd": 0.0}, "threshold_shift_V": 0.456, "largest_force_left_eV_per_angstrom": 0.265, "dopants": {"Gd": {"effective_coordination_number": 5.0, "oxygen_bond_angstrom": 2.282, "share_of_its_oxygens_on_Si": 0.3, "share_of_its_oxygens_on_Hf": 0.65}, "Zr": {"effective_coordination_number": 4.83, "oxygen_bond_angstrom": 2.052, "share_of_its_oxygens_on_Si": 0.3, "share_of_its_oxygens_on_Hf": 0.7}}, "Si_O_Si_bridges": 43, "oxygens_on_one_Si": 10, "O_O_bonds": 0}, "structure_from_the_learned_potentials": {"cell_angstrom": [10.5, 10.5, 29.0], "elements": "O Si O O Si O O O O O O O Si Si O O Si Si O O Si O O O O O O Si Si O Si Si O Si Si Si O Si O O O Si Si O O O O O Si Si O O Si Si O O O O O O Si O O O O Si O O O O Si O O O O Hf O O Hf O O O O O O O Hf O O O O O O Hf O O O O Hf O O O Hf Hf O O Hf Hf O O O O O O O O Hf O Hf O Hf Hf O Hf O Hf O Hf O Hf Hf O Hf O O Hf O Hf Hf O O Hf O Hf O O Zr Gd O O O Gd Zr Zr O Zr O O O O O O Gd O Gd O", "tags": "1110101000100111000001001001111110110001010111110001001000010100101100101222221122111122212121221122121111222111111212221222212121112121222112111111111111111111111111", "positions_angstrom": [[4.228, 3.774, 14.537], [4.872, 2.394, 14.023], [10.15, 2.267, 11.192], [10.174, 3.996, 5.165], [4.61, 1.672, 11.043], [6.128, 1.006, 5.643], [5.853, 1.117, 10.233], [4.032, 7.667, 8.266], [0.287, 7.834, 7.481], [8.171, 8.088, 7.83], [4.086, 2.756, 9.993], [9.475, 1.37, 5.556], [5.433, 10.312, 6.537], [3.121, 3.926, 9.444], [0.384, 7.973, 12.012], [9.434, 10.363, 11.396], [9.619, 8.668, 8.23], [2.504, 10.096, 6.798], [2.319, 4.42, 5.543], [2.261, 8.677, 5.996], [0.765, 8.012, 5.936], [6.911, 6.977, 9.946], [1.303, 0.606, 6.426], [10.314, 9.224, 5.325], [9.791, 8.458, 9.778], [5.412, 8.695, 6.219], [7.575, 3.194, 5.467], [7.858, 2.524, 13.789], [4.168, 9.233, 11.826], [1.679, 3.192, 9.68], [6.846, 7.468, 11.514], [8.835, 1.316, 11.077], [10.02, 4.43, 9.826], [4.936, 7.294, 6.962], [7.436, 5.584, 13.934], [0.502, 3.541, 10.744], [6.409, 2.52, 7.769], [6.594, 1.3, 8.83], [6.242, 6.45, 7.409], [0.952, 4.635, 11.869], [8.523, 5.543, 8.388], [9.62, 8.774, 11.341], [10.264, 0.127, 6.21], [8.115, 1.385, 9.583], [8.897, 1.938, 14.936], [3.511, 9.077, 13.279], [6.707, 6.271, 12.614], [3.837, 0.309, 11.463], [9.132, 2.937, 5.873], [0.816, 5.0, 5.797], [6.099, 10.469, 8.02], [1.669, 7.294, 9.369], [6.217, 2.586, 6.144], [9.75, 4.507, 8.262], [4.081, 1.155, 14.78], [9.269, 3.171, 7.477], [0.504, 5.069, 7.395], [4.152, 6.164, 6.085], [0.719, 6.55, 5.233], [3.273, 8.427, 10.711], [3.755, 4.588, 6.316], [3.217, 5.233, 10.372], [2.544, 9.824, 8.391], [3.454, 4.271, 7.88], [8.252, 8.153, 11.895], [7.463, 6.754, 8.402], [8.732, 6.387, 14.473], [7.906, 1.722, 12.377], [3.888, 0.28, 6.396], [4.923, 3.544, 5.817], [2.839, 8.346, 9.113], [9.679, 10.195, 7.672], [1.284, 9.262, 19.296], [2.85, 2.515, 21.815], [0.124, 2.507, 22.01], [4.254, 7.757, 22.305], [2.882, 0.758, 23.766], [8.134, 0.759, 23.767], [9.408, 6.01, 19.086], [2.371, 9.396, 15.445], [0.118, 6.004, 22.014], [8.128, 4.258, 23.781], [9.579, 4.064, 20.101], [4.444, 4.315, 20.248], [3.004, 4.039, 16.822], [2.333, 6.577, 13.106], [9.501, 4.254, 22.306], [2.878, 4.256, 23.776], [0.443, 0.752, 23.825], [2.868, 2.465, 19.289], [2.841, 6.001, 21.818], [6.683, 1.187, 19.816], [8.091, 6.002, 21.82], [5.685, 5.879, 19.655], [8.101, 2.518, 21.82], [0.124, 9.502, 22.006], [7.479, 6.335, 19.007], [4.798, 7.828, 20.168], [1.592, 2.506, 23.398], [8.131, 7.755, 23.771], [1.402, 5.119, 19.253], [5.689, 7.762, 23.835], [1.542, 8.402, 13.784], [3.262, 9.361, 19.327], [2.804, 0.058, 17.663], [6.557, 9.787, 15.654], [4.254, 4.258, 22.305], [6.843, 2.51, 23.402], [5.37, 9.506, 22.014], [6.636, 3.75, 19.2], [8.496, 2.085, 17.597], [10.384, 7.202, 17.725], [9.564, 7.727, 20.207], [2.887, 7.862, 17.914], [1.28, 1.862, 15.765], [0.439, 7.755, 23.83], [2.649, 2.073, 17.322], [5.694, 0.758, 23.828], [9.506, 7.753, 22.302], [5.687, 4.258, 23.834], [6.281, 9.698, 19.778], [4.26, 0.76, 22.302], [2.879, 7.755, 23.773], [6.838, 6.007, 23.406], [5.375, 2.51, 22.013], [4.984, 2.44, 19.531], [5.367, 6.01, 22.019], [9.816, 9.574, 19.382], [2.848, 9.505, 21.817], [1.194, 3.302, 19.921], [10.137, 6.197, 15.835], [6.441, 5.396, 15.178], [1.59, 9.502, 23.398], [7.885, 9.55, 18.652], [8.1, 9.505, 21.818], [8.208, 2.494, 19.513], [0.436, 4.254, 23.832], [9.511, 0.754, 22.3], [6.841, 9.507, 23.4], [4.344, 0.482, 20.208], [9.558, 0.923, 20.177], [1.587, 6.002, 23.402], [0.838, 10.186, 13.311], [1.22, 8.801, 16.993], [1.765, 6.247, 15.994], [9.449, 4.823, 17.296], [2.051, 0.957, 14.07], [2.132, 4.51, 14.004], [10.174, 10.03, 17.4], [0.162, 8.137, 15.279], [6.411, 2.336, 14.601], [4.558, 9.798, 16.093], [2.611, 5.815, 17.737], [1.792, 6.408, 11.161], [5.011, 2.378, 12.43], [10.042, 2.988, 16.384], [5.662, 8.603, 11.693], [2.153, 2.557, 13.075], [4.786, 2.2, 17.559], [0.688, 2.611, 18.146], [4.716, 5.778, 17.935], [0.18, 4.36, 15.052], [5.337, 4.183, 16.444], [5.138, 9.513, 18.24], [8.2, 0.12, 16.491], [8.001, 4.094, 13.477]]}, "structure_after_r2SCAN": {"cell_angstrom": [10.5, 10.5, 29.0], "elements": "O Si O O Si O O O O O O O Si Si O O Si Si O O Si O O O O O O Si Si O Si Si O Si Si Si O Si O O O Si Si O O O O O Si Si O O Si Si O O O O O O Si O O O O Si O O O O Si O O O O Hf O O Hf O O O O O O O Hf O O O O O O Hf O O O O Hf O O O Hf Hf O O Hf Hf O O O O O O O O Hf O Hf O Hf Hf O Hf O Hf O Hf O Hf Hf O Hf O O Hf O Hf Hf O O Hf O Hf O O Zr Gd O O O Gd Zr Zr O Zr O O O O O O Gd O Gd O", "tags": "1110101000100111000001001001111110110001010111110001001000010100101100101222221122111122212121221122121111222111111212221222212121112121222112111111111111111111111111", "positions_angstrom": [[4.412, 3.849, 14.517], [5.048, 2.474, 13.995], [10.239, 2.196, 11.119], [10.174, 3.996, 5.165], [4.68, 1.769, 11.102], [6.128, 1.006, 5.643], [5.817, 1.106, 10.211], [4.032, 7.667, 8.266], [0.287, 7.834, 7.481], [8.171, 8.088, 7.83], [4.133, 2.834, 10.048], [9.475, 1.37, 5.556], [5.433, 10.312, 6.537], [3.148, 3.952, 9.442], [0.335, 7.972, 12.034], [9.339, 10.375, 11.512], [9.619, 8.668, 8.23], [2.504, 10.096, 6.798], [2.319, 4.42, 5.543], [2.261, 8.677, 5.996], [0.765, 8.012, 5.936], [6.856, 7.008, 9.89], [1.303, 0.606, 6.426], [10.314, 9.224, 5.325], [9.817, 8.552, 9.784], [5.412, 8.695, 6.219], [7.575, 3.194, 5.467], [7.913, 2.713, 13.602], [4.248, 9.317, 11.859], [1.716, 3.196, 9.651], [6.81, 7.564, 11.408], [8.866, 1.327, 11.011], [10.033, 4.406, 9.82], [4.936, 7.294, 6.962], [7.384, 5.817, 13.748], [0.542, 3.518, 10.714], [6.409, 2.52, 7.769], [6.594, 1.3, 8.83], [6.242, 6.45, 7.409], [0.906, 4.629, 11.855], [8.523, 5.543, 8.388], [9.605, 8.803, 11.346], [10.264, 0.127, 6.21], [8.122, 1.358, 9.545], [9.101, 2.187, 14.612], [3.769, 8.964, 13.366], [6.544, 6.359, 12.456], [3.926, 0.439, 11.712], [9.132, 2.937, 5.873], [0.816, 5.0, 5.797], [6.099, 10.469, 8.02], [1.687, 7.376, 9.401], [6.217, 2.586, 6.144], [9.75, 4.507, 8.262], [4.146, 1.246, 14.604], [9.269, 3.171, 7.477], [0.504, 5.069, 7.395], [4.152, 6.164, 6.085], [0.719, 6.55, 5.233], [3.324, 8.601, 10.72], [3.755, 4.588, 6.316], [3.175, 5.278, 10.354], [2.544, 9.824, 8.391], [3.454, 4.271, 7.88], [8.251, 8.114, 11.822], [7.463, 6.754, 8.402], [8.691, 6.675, 14.14], [7.92, 1.922, 12.208], [3.888, 0.28, 6.396], [4.923, 3.544, 5.817], [2.886, 8.398, 9.141], [9.679, 10.195, 7.672], [1.138, 9.697, 18.922], [2.735, 3.083, 21.408], [0.009, 3.074, 21.603], [4.139, 8.324, 21.898], [2.767, 1.326, 23.359], [8.019, 1.326, 23.359], [9.326, 6.508, 18.704], [2.185, 9.888, 15.137], [0.003, 6.571, 21.607], [8.013, 4.825, 23.374], [9.448, 4.582, 19.709], [4.401, 4.884, 19.875], [2.927, 4.612, 16.464], [2.375, 6.668, 12.976], [9.386, 4.821, 21.898], [2.763, 4.823, 23.368], [0.328, 1.32, 23.418], [2.804, 3.071, 18.896], [2.726, 6.569, 21.411], [6.578, 1.731, 19.471], [7.976, 6.569, 21.413], [5.594, 6.484, 19.316], [7.986, 3.085, 21.412], [0.01, 10.069, 21.599], [7.39, 6.813, 18.627], [4.748, 8.394, 19.799], [1.477, 3.074, 22.99], [8.016, 8.322, 23.364], [1.265, 5.589, 18.86], [5.574, 8.329, 23.428], [1.631, 8.535, 13.609], [3.106, 9.944, 18.916], [2.593, 0.593, 17.361], [6.525, 9.895, 15.253], [4.139, 4.825, 21.898], [6.728, 3.077, 22.995], [5.255, 10.074, 21.606], [6.491, 4.251, 18.682], [8.399, 2.606, 17.21], [10.321, 7.66, 17.371], [9.436, 8.259, 19.815], [2.84, 8.436, 17.515], [1.411, 2.418, 15.285], [0.324, 8.322, 23.423], [2.65, 2.54, 16.931], [5.579, 1.325, 23.42], [9.391, 8.32, 21.895], [5.572, 4.825, 23.427], [6.127, 10.251, 19.391], [4.145, 1.327, 21.894], [2.764, 8.322, 23.365], [6.723, 6.574, 22.998], [5.26, 3.078, 21.605], [4.876, 2.973, 19.203], [5.252, 6.577, 21.612], [9.685, 10.117, 19.028], [2.733, 10.073, 21.41], [1.078, 3.765, 19.501], [10.076, 6.638, 15.494], [6.447, 5.797, 15.038], [1.476, 10.07, 22.99], [7.755, 10.074, 18.322], [7.985, 10.072, 21.411], [8.076, 3.03, 19.088], [0.322, 4.821, 23.424], [9.396, 1.322, 21.893], [6.726, 10.074, 22.992], [4.215, 1.037, 19.828], [9.47, 1.498, 19.78], [1.472, 6.569, 22.994], [1.332, 10.255, 12.693], [1.052, 9.274, 16.656], [1.735, 6.943, 15.65], [9.367, 5.298, 16.954], [2.191, 1.146, 13.7], [2.277, 4.578, 13.914], [10.022, 10.514, 17.058], [0.021, 8.594, 14.925], [6.598, 2.339, 14.569], [4.515, 9.681, 15.637], [2.515, 6.361, 17.389], [1.702, 6.397, 11.122], [5.256, 2.516, 12.406], [10.032, 3.406, 16.044], [5.749, 8.789, 11.576], [2.476, 2.744, 12.71], [4.693, 2.639, 17.263], [0.648, 3.033, 17.736], [4.602, 6.402, 17.628], [0.235, 4.837, 14.83], [5.395, 4.644, 16.395], [5.009, 10.079, 17.847], [8.007, 0.534, 16.094], [7.927, 4.298, 13.39]]}, "run_times": ["melt and quench of 2 cells with the learned potential PET-MAD, 64 runs (166 atoms): 2,068 to 4,930 s each on 4 vCPUs (AMD EPYC, Intel Xeon).", "r²SCAN relaxation in VASP, 128 runs (166 atoms): 1,004 to 11,550 s each on 16 vCPUs (AMD EPYC, Intel Xeon).", "HSE06 single point in VASP, 4 runs (166 atoms): 1,607 to 2,056 s each on 16 vCPUs (AMD EPYC, Intel Xeon)."]}